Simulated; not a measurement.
{"formula": "Gd2Co7B3", "space_group": "P6/mmm", "property": "Bader charges", "method": {"name": "r²SCAN, with Bader's analysis of the density", "program": "our DFT code", "known_error": "In our tests on over 100 crystals, our DFT code's and VASP's mean charges of an element differed by 0.01 e in the median, and by about 0.3 e at most, in perchlorates, where our DFT code's match a calculation with all the electrons."}, "notes": ["A Bader charge is not an oxidation state: in a salt it's usually smaller, and in an alloy it also counts how the atoms share the space.", "Our own script averages the atoms' charges, and gives any maximum of the density on a bond between two like atoms of a non-metal or metalloid to those atoms.", "Electrons between the atoms, as in an electride, count as an atom's unless the density has a maximum there.", "The remaining notes are on the crystal's structure and ground state.", "r²SCAN puts the magnetic metals Cr, Fe and Co too low in energy beside many of their compounds, so one that has been made can seem unstable, most of all where that element is among its competing phases.", "r²SCAN can give a metal moments that are too large, or that the real one lacks, and can choose the wrong order."], "caution": "The crystal's structure or ground state is in some doubt; see the notes after the results.", "structure": {"cell": {"a": 5.061, "c": 12.584}, "sites": [["Gd", "1a", 0, 0, 0], ["Gd", "1b", 0, 0, 0.5], ["Gd", "2e", 0, 0, 0.2639], ["Co", "2c", "1/3", "2/3", 0], ["Co", "6i", 0.5, 0, 0.1538], ["Co", "6i", 0.5, 0, 0.3854], ["B", "2d", "1/3", "2/3", 0.5], ["B", "4h", "1/3", "2/3", 0.2714]], "relaxed_in": "r²SCAN", "starting_structure": "a calculated one from the Open Quantum Materials Database"}, "values": {"mean_charges_e": {"Gd": 1.45, "Co": -0.2, "B": -0.5}, "mean_basin_volumes_Å3": {"Gd": 15.3, "Co": 12.0, "B": 8.4}}, "ground_state": {"method": "r²SCAN", "program": "our DFT code", "energy_above_hull_meV_per_atom": 38, "magnetic_order": "ferrimagnetic", "kind_of_order_is_decided_in_this_method": false}, "notes_on_the_results": {"notes": ["The remaining notes are on the crystal's structure and ground state.", "The magnetic order is undecided, since the lowest states are too close to rank with confidence."]}, "run_times": {"this_property": ["Our DFT code, r²SCAN single point with Bader charges (24 atoms, 400 k-points, spin-polarised): 91 s on 16 vCPUs (AMD EPYC)."]}}